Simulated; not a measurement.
{"formula": "Ba2CuO2Br", "space_group": "R-3m", "property": "orbital make-up of the electronic states", "method": {"name": "r²SCAN+rVV10, with Löwdin's projections of the states", "program": "our DFT code", "known_error": "In our tests on 61 crystals, our DFT code and VASP agreed within 0.05 eV on a centre and 1 point on a share nine times in ten, but another choice of orbitals often changes a share by 10 to 60% of itself, and typically moves a centre by 0.1 eV, or by 0.3 for an early metal's d and 0.7 for a metal's p."}, "notes": ["Our DFT code projects the states on free atoms' orbitals, made orthogonal by Löwdin's method, and our own script averages over energy, so counts and shares are approximate.", "A shell's centre is the mean energy of the middle 80% of its filled states, over all its element's atoms, and its marks are the means around their 10% and 90% points. Its count includes its share of the bonds, so a formally empty shell has one too.", "What a shell has below the lowest energy that is counted, as in the 2s bands of N, O and F, is left out, so its count can be short.", "Energies are from the valence-band top, and states are counted down to −12 eV, or −17 for Ba 5p. A shell may have gaps between its marks, so its centre is a mean and needn't be a level. Weight in a distant band can pull a mark far out, and the centre too.", "The shares of the highest filled and the lowest empty state are means over any states that are degenerate with them. Those within 0.3 eV can differ, since a flatter band nearby can outweigh that state.", "The rest of the states lies in shells that aren't named, such as most elements' outer s, or in no orbital, as between the atoms. Most metals' empty p shells aren't projected on, so their neighbours' counts and shares take in part of that weight.", "The empty d shell of Ba is projected on for the shares, and not for the counts.", "The d shell of Ba is wide enough to take in part of the neighbours' states, so its weight in the filled states can be too high.", "These states are calculated without spin–orbit coupling, which would split Ba 5p and Br 4p.", "The remaining notes are on the crystal's structure and ground state.", "r²SCAN+rVV10 puts Cu's and Ag's filled d levels too high, so such a compound's gap is typically 0.8 to 1.5 eV too narrow, and can close."], "values": {"filled_shells": {"Ba 5p": {"electrons_per_atom": 5.9, "centre_eV": -11.83, "lower_mark_eV": -12.1, "upper_mark_eV": -11.0}, "Cu 3d": {"electrons_per_atom": 9.5, "centre_eV": -1.39, "lower_mark_eV": -3.4, "upper_mark_eV": -0.1}, "O 2p": {"electrons_per_atom": 5.3, "centre_eV": -2.52, "lower_mark_eV": -4.2, "upper_mark_eV": -0.4}, "Br 4p": {"electrons_per_atom": 5.7, "centre_eV": -3.32, "lower_mark_eV": -3.8, "upper_mark_eV": -2.7}}, "shares_within_0.3_eV_of_the_valence_band_top_percent": {"Cu 3d": 55, "O 2p": 37, "Ba 5d": 5, "the rest": 3}, "shares_within_0.3_eV_of_the_conduction_band_bottom_percent": {"Ba 5d": 54, "O 2p": 9, "Br 4p": 3, "Cu 3d": 2, "the rest": 33}, "shares_of_the_highest_filled_state_percent": {"Cu 3d": 51, "O 2p": 43, "Ba 5d": 3, "the rest": 3}, "shares_of_the_lowest_empty_state_percent": {"Ba 5d": 62, "O 2p": 8, "the rest": 30}}, "structure": {"cell": {"a": 4.287, "c": 29.032}, "sites": [["Ba", "6c", 0, 0, 0.2484], ["Cu", "3a", 0, 0, 0], ["O", "6c", 0, 0, 0.0615], ["Br", "3b", 0, 0, 0.5]], "relaxed_in": "r²SCAN+rVV10", "starting_structure": "a measured one from the Crystallography Open Database"}, "ground_state": {"method": "r²SCAN+rVV10", "program": "our DFT code", "energy_above_hull_meV_per_atom": 0, "magnetic_order": "none"}, "notes_on_the_results": {"notes": ["The highest energy at which Ba 5p holds most of the states is −11.27 eV, and the next band begins 6.70 eV above that."]}, "run_times": {"this_property": ["Our DFT code, r²SCAN+rVV10 single point with density of states, 2 runs (6 atoms, 7×7×7 k-mesh, 15×15×15 k-mesh for the density of states): 16 s each on 16 vCPUs (AMD EPYC).", "Of these, the runs added for the analysis of the shells (methods run: r²SCAN+rVV10) used 4.3 vCPU-minutes.", "Of these, the runs added for the analysis of the band edges (methods run: r²SCAN+rVV10) used 4.3 vCPU-minutes.", "A calculation may also rest on runs that weren't added for it."]}}